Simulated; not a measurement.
{"formula": "InSe", "space_group": "I4/mmm", "property": "Seebeck coefficient against doping and temperature", "of": {"carriers": "holes"}, "method": {"name": "Boltzmann equation at a constant relaxation time, on r²SCAN's bands with spin–orbit coupling", "program": "The DFT code and BoltzTraP2 26.3.1", "known_error": "In our tests on six undoped semimetals at 300 K, it had the wrong sign in four, and missed the measured coefficients by 9 to 177 μV/K. In later tests with the DFT code on ScAs and WSi₂, whose bands overlap by over 1 eV, it had the right signs, and missed their small coefficients by up to 7 μV/K. In our tests on 18 doped crystals with gaps under 1 eV in r²SCAN, it missed 76 measured coefficients by 24 μV/K in the median, and nine in ten by under 100."}, "notes": ["BoltzTraP2 interpolated the bands from 709 k-points that symmetry leaves distinct, and misses further points near the edges by about 1 meV.", "Each mass is that of one parabolic band with as many holes and the same conductivity or Seebeck coefficient. Those are of the holes alone, and count the undoped crystal's own among them.", "The values without an axis are for grains of all orientations side by side.", "While one sign of carrier conducts, the coefficient depends on how the relaxation time changes with energy, and not on its length. The second set of values has scattering in proportion to the density of states, which in doped crystals missed measurements by more, nearly always falling short, and sometimes had the wrong sign. Among undoped semimetals it had the measured sign in CoSi, NbP, NbAs, TaAs and ScAs, but on r²SCAN's bands not in Fe₂VAl.", "Doping only moves the Fermi level in the static crystal's bands, which is crude at 10²¹ per cm³. Phonon drag and polarons are left out, and whether the crystal can be so doped or so heated isn't calculated."], "caution": "Some of these results are doubtful; see the notes after them.", "structure": {"cell": {"a": 4.173, "c": 11.504}, "sites": [["In", "4e", 0, 0, 0.1228], ["Se", "4e", 0, 0, 0.3528]], "relaxed_in": "r²SCAN", "starting_structure": "a calculated one from the Materials Cloud three-dimensional crystals database, as copied in the data set Massive Atomic Diversity"}, "values": {"net_doping_per_cm3": [1e+18, 1e+19, 1e+20, 1e+21], "seebeck_coefficient_microvolt_per_K": {"300 K": [-10, -1, 61, 37], "600 K": [-19, -12, 54, 74], "900 K": [-26, -22, 26, 102]}, "seebeck_coefficient_with_scattering_by_density_of_states_microvolt_per_K": {"300 K": [-20, -13, 24, 17], "600 K": [-45, -42, -14, 20], "900 K": [-62, -61, -46, 17]}, "seebeck_coefficient_by_axis_microvolt_per_K": {"a": {"300 K": [87, 90, 83, 37], "600 K": [97, 102, 124, 75], "900 K": [88, 93, 125, 108]}, "c": {"300 K": [-108, -108, -29, 35], "600 K": [-132, -131, -99, 66], "900 K": [-136, -136, -124, 70]}}, "conductivity_over_relaxation_time_1e18_per_ohm_m_s": {"300 K": [8.7, 8.7, 12, 60], "600 K": [14, 14, 15, 58], "900 K": [22, 22, 22, 57]}, "conductivity_over_relaxation_time_by_axis_1e18_per_ohm_m_s": {"a": {"300 K": [6.5, 7.0, 14, 76], "600 K": [10, 11, 16, 74], "900 K": [16, 16, 20, 72]}, "c": {"300 K": [13, 12, 6.8, 27], "600 K": [22, 21, 14, 26], "900 K": [33, 32, 26, 26]}}, "undoped_seebeck_coefficient_microvolt_per_K": {"300 K": -11, "600 K": -20, "900 K": -27}, "undoped_seebeck_coefficient_with_scattering_by_density_of_states_microvolt_per_K": {"300 K": -21, "600 K": -45, "900 K": -62}, "undoped_seebeck_coefficient_by_axis_microvolt_per_K": {"a": {"300 K": 87, "600 K": 96, "900 K": 88}, "c": {"300 K": -107, "600 K": -132, "900 K": -136}}, "undoped_conductivity_over_relaxation_time_1e18_per_ohm_m_s": {"300 K": 8.7, "600 K": 14, "900 K": 22}, "undoped_conductivity_over_relaxation_time_by_axis_1e18_per_ohm_m_s": {"a": {"300 K": 6.5, "600 K": 10, "900 K": 16}, "c": {"300 K": 13, "600 K": 22, "900 K": 33}}, "undoped_carriers_of_each_sign_per_cm3": {"300 K": 3.7e+19, "600 K": 6.7e+19, "900 K": 1.1e+20}, "fermi_level_below_the_valence_band_top_eV": {"300 K": [0.05, 0.06, 0.11, 0.33], "600 K": [0.05, 0.05, 0.1, 0.32], "900 K": [0.03, 0.04, 0.08, 0.3]}, "conductivity_mass_in_electron_masses": {"300 K": [0.25, 0.25, 0.28, 0.47], "600 K": [0.31, 0.31, 0.33, 0.48], "900 K": [0.37, 0.37, 0.39, 0.5]}, "seebeck_mass_in_electron_masses": {"300 K": [0.64, 0.65, 0.7, 1.2], "600 K": [0.79, 0.8, 0.85, 1.3], "900 K": [0.97, 0.98, 1.0, 1.3]}, "highest_power_factor_over_relaxation_time_1e10_W_per_m_K2_s": {"300 K": 9.9, "600 K": 32, "900 K": 60}, "doping_at_that_power_factor_per_cm3": {"300 K": 5e+20, "600 K": 1e+21, "900 K": 1e+21}, "seebeck_coefficient_at_that_power_factor_microvolt_per_K": {"300 K": 53, "600 K": 74, "900 K": 102}, "overlap_of_these_bands_eV": 0.1}, "ground_state": {"method": "r²SCAN", "program": "dft", "energy_above_hull_meV_per_atom": 76, "magnetic_order": "none"}, "notes_on_the_results": {"notes": ["The undoped crystal's own electrons and holes change the coefficient by 10 μV/K or more up to 10²⁰ per cm³ at 300 K, up to 10²⁰ at 600 K and up to 10²⁰ at 900 K, and the second set's often at heavier doping and lower temperature too. Those values, of which some even have their sign reversed, hang on the overlap, and on giving electrons and holes the same relaxation time. r²SCAN can close a real gap. HSE06 gives these bands a gap of 0.13 eV.", "The bands have an overlap of 0.10 eV, against an overlap of 0.10 eV without spin–orbit coupling. A narrow gap or an overlap can change much with the method, and these results with it.", "Within 0.3 eV of their top, the valence bands have maxima at a point near k = (0.39, 0, 0.01) (4 valleys). Here k is in the reciprocal axes of the conventional cell. Valleys with a barrier of under 15 meV between them count as one.", "If the real crystal has a gap, even HSE06 may leave it too narrow or closed, since the structure was relaxed without one, which can move the bonds that set it.", "The undoped values hang on the overlap, and the coefficient above all on the assumption that electrons and holes have the same relaxation time.", "The highest power factor is sought among the dopings of 10¹⁷ to 10²¹ per cm³ that give the coefficient the carriers' own sign, and leave the Fermi level within 0.5 eV of the overlap. At 600 and 900 K it is still rising at one of those limits. At 300 and 600 K its coefficient is under 100 μV/K in size, so the carriers' own conduction of heat would leave a poor thermoelectric.", "The remaining notes are on the crystal's structure and ground state.", "The crystal lies 76 meV per atom above another structure of this formula, one from the Materials Project in space group P6_3/mmc.", "The ground state's bands, in r²SCAN, touch or overlap only slightly, and that functional can close a real gap."]}, "run_times": {"this_property": ["r²SCAN+SOC single point with band energies, 4 runs (4 atoms, 512 k-points): from 11 s (bands at 48 k-points) to 21 s (bands at 259 k-points) on 16 vCPUs (AMD EPYC), summing to 67 s.", "BoltzTraP2, band interpolation and Boltzmann transport (4 atoms, 3 bands, 709 irreducible k-points): 26 s on 4 vCPUs (Intel Xeon).", "BoltzTraP2, band interpolation and search for valleys (4 atoms, 3 bands, 709 irreducible k-points): 22 s on 4 vCPUs (Intel Xeon).", "Together these used 21 vCPU-minutes."]}}